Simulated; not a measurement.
{"formula": "Mn2CrSe3S", "space_group": "Cm", "property": "lattice thermal conductivity", "of": {"temperature_K": 300}, "method": {"name": "the phonons' Boltzmann equation with three-phonon, four-phonon and isotope scattering but none by electrons or spins, and wave-like tunnelling between branches, on forces from r²SCAN", "program": "The DFT code, phono3py 4.13 and FourPhonon 1.3, with our own scripts for the force constants", "known_error": "In our test on six metals, against the lattice's part in published calculations that have the electrons' scattering, three came within 15% and three were about 2 to 4 times too high, and four carbides and nitrides that we checked for their high values were 4 to 9 times too high."}, "notes": ["Se and S are ordered here on sites with like surroundings, over which a real sample may mix them at random. The conductivity is the ordered model's. Scattering by disorder is left out, so the disordered alloy's may be several times lower, above all where it mixes unlike masses.", "The conductivity is a mean over directions, for the perfect lattice as it is at 0 K, whether or not that survives to this temperature.", "The force constants were fitted to the forces in 100 randomly displaced supercells, without the long-range forces of Born charges, which need a gap.", "In r²SCAN the crystal has no gap, or one of under 0.1 eV. Heat that electrons carry, which is most of a good metal's, is left out, and so is their scattering of phonons. In our test, InAs, InSb and black phosphorus, whose calculated gaps are under 0.1 eV, came within 13% of their measured conductivities. Cu, TiC and θ-TaN came within 15% of the lattice's part in published calculations that have that scattering, but W was 4 times as high. Al was about 2 to 3.5 times as high as published even without it. TiN, HfN, TaC and NbC, which were checked for their high values, were 4 to 9 times as high as published lattice parts.", "The strongest bonds set the cubic forces' share, which says little of a loosely held atom.", "The carriers' medians are weighted by the heat that each mode carries, and that of the free path needn't be the product of the other two. These medians follow whichever modes still carry the heat, so more scattering can raise them.", "Branches are counted from the lowest at each wavevector.", "The phonons' mesh has 1,530 wavevectors, and a listed mode's share of the heat is that of all its equivalent wavevectors together. The modes nearest Γ also stand for the longer waves that the mesh misses, so their shares, and those of the lowest frequencies, depend on the mesh.", "Tunnelling between branches is in the conductivity, and is left out of the shares of the heat and of the medians.", "An element's sites are numbered in the order in which the structure lists them.", "The heat capacity and the diffusivity too are the vibrations' alone.", "The supercells' electrons are smeared by 0.2 eV, which weakens any anomaly that comes from the Fermi surface.", "Wavevectors q are in the reciprocal axes of the conventional cell.", "The remaining notes are on the crystal's structure and ground state.", "Without a U, r²SCAN can turn an insulating sulfide or selenide with moments into a metal, as r²SCAN did GaV₄S₈ in our tests, though most such metals had no gap in HSE06 either.", "r²SCAN can give a metal moments that are too large, or that the real one lacks, and can choose the wrong order."], "caution": "Some of these results are doubtful; see the notes after them.", "structure": {"cell": {"a": 13.532, "b": 3.656, "c": 6.338, "beta": 117.81}, "sites": [["Mn", "2a", 0, 0, 0], ["Mn", "2a", 0.2638, 0, 0.2138], ["Cr", "2a", 0.5205, 0, 0.4701], ["Se", "2a", 0.1412, 0, 0.445], ["Se", "2a", 0.6255, 0, 0.9292], ["Se", "2a", 0.8985, 0, 0.5287], ["S", "2a", 0.3958, 0, 0.0519]], "relaxed_in": "r²SCAN", "starting_structure": "a calculated one, made by putting other elements into a structure from the Materials Project or the Crystallography Open Database and relaxing it with the learned potential PET-OMat"}, "values": {"conductivity_W_per_m_K": 1.9, "conductivity_by_axis_W_per_m_K": {"a": 1.6, "b": 2.4, "c": 1.7}, "isotopically_pure_conductivity_W_per_m_K": 1.9, "conductivity_in_100_nm_grains_W_per_m_K": 1.6, "conductivity_by_axis_within_one_100_nm_grain_W_per_m_K": {"a": 1.2, "b": 2.1, "c": 1.4}, "frequency_below_which_heat_is_carried_in_100_nm_grains_cm-1": {"50%": 60, "90%": 129}, "percent_of_heat_by_the_lowest_three_branches_in_100_nm_grains": 75, "lattice_thermal_diffusivity_mm2_per_s": 0.97, "isochoric_heat_capacity_MJ_per_m3_K": 1.97, "heat_carriers": {"median_free_path_nm": 11, "median_speed_km_per_s": 2.1, "median_lifetime_ps": 4.9, "percent_of_heat_capacity_that_carries_half_the_heat": 1.8}, "frequency_below_which_heat_is_carried_cm-1": {"50%": 54, "90%": 121}, "percent_of_heat_by_frequency_cm-1": {"0 to 40": 34, "40 to 60": 23, "60 to 80": 18, "80 to 100": 9, "100 to 120": 6, "120 to 140": 4, "140 to 160": 3, "over 160": 3}, "percent_of_heat_by_branch": {"1": 22, "2": 28, "3": 30, "4": 3, "5": 4, "6": 2, "7 to 21": 11}, "modes_that_carry_the_most_heat": [{"branch": 3, "at": "q = (1/5, 0, 0)", "equivalent_wavevectors": 2, "frequency_cm-1": 23, "speed_km_per_s": 4.0, "lifetime_ps": 58, "percent_of_heat": 3.6}, {"branch": 3, "at": "q = (1/5, 0, −1/9)", "equivalent_wavevectors": 2, "frequency_cm-1": 29, "speed_km_per_s": 4.3, "lifetime_ps": 31, "percent_of_heat": 2.6}, {"branch": 3, "at": "q = (0, 1/17, 0)", "equivalent_wavevectors": 2, "frequency_cm-1": 24, "speed_km_per_s": 4.4, "lifetime_ps": 32, "percent_of_heat": 2.4}, {"branch": 3, "at": "q = (0, 0, 1/9)", "equivalent_wavevectors": 2, "frequency_cm-1": 31, "speed_km_per_s": 4.5, "lifetime_ps": 21, "percent_of_heat": 1.9}, {"branch": 3, "at": "q = (1/5, 1/17, −1/9)", "equivalent_wavevectors": 4, "frequency_cm-1": 36, "speed_km_per_s": 4.2, "lifetime_ps": 9.3, "percent_of_heat": 1.2}, {"branch": 3, "at": "q = (0, 1/17, 1/9)", "equivalent_wavevectors": 4, "frequency_cm-1": 37, "speed_km_per_s": 4.2, "lifetime_ps": 8.3, "percent_of_heat": 1.0}, {"branch": 3, "at": "q = (1/5, 1/17, 0)", "equivalent_wavevectors": 4, "frequency_cm-1": 32, "speed_km_per_s": 4.0, "lifetime_ps": 9.0, "percent_of_heat": 1.0}, {"branch": 2, "at": "q = (0, 1/17, 1/9)", "equivalent_wavevectors": 4, "frequency_cm-1": 21, "speed_km_per_s": 2.5, "lifetime_ps": 22, "percent_of_heat": 1.0}], "heat_capacity_weighted_anharmonic_linewidth_percent_of_frequency": 2.7, "cubic_forces_at_classical_thermal_displacements_percent_of_harmonic": 21, "four_phonon_percent_of_heat_carrying_phonons_scattering": 6, "tunnelling_percent_of_conductivity": 9}, "ground_state": {"method": "r²SCAN", "program": "dft", "energy_above_hull_meV_per_atom": 41, "magnetic_order": "antiferromagnetic"}, "notes_on_the_results": {"notes": ["The forces are those of the antiferromagnetic state that was calculated, at 0 K. Its spins then have less symmetry than the crystal, so the fit averages the force constants over their domains, and misses the harmonic forces by 4.7%. Heat that the spins carry is left out, and so is their scattering of phonons. That scattering would lower the lattice's part, above all where the spins are disordered.", "The conductivity would be 6% higher without four-phonon scattering, and 1% lower in the relaxation-time approximation.", "Our own correction for the longest sound waves, which phono3py's mesh samples poorly, gives 9% of the conductivity.", "The grains' walls are taken to scatter every phonon. The conductivity in grains includes 0.17 W/(m K) of tunnelling, which was calculated again with the walls' scattering added to the modes' widths. The values by axis within one grain include tunnelling.", "Tunnelling isn't calculated again for the mean values without four-phonon scattering and with one isotope of each element, but is held at 0.17 W/(m K).", "By the fitted force constants, the lowest optical mode at Γ is 95 cm⁻¹, moving the atoms mostly along b, with 48% of its kinetic energy on Mn (36% on Mn2 and 12% on Mn1), 36% on Se (28% on Se2) and 11% on S; and the lowest mode of the waves that double the cell, at q = (0, 0, 1/2), is 47 cm⁻¹, moving the atoms mostly along a, with 51% of its kinetic energy on Se (26% on Se1 and 16% on Se3), 27% on Mn (15% on Mn1 and 12% on Mn2) and 13% on Cr. A mode can be low because its atoms are heavy, so these shares needn't show which atom is held most loosely.", "A separate calculation of its harmonic spectrum, by frozen waves, found no imaginary mode at its own wavevectors.", "The remaining notes are on the crystal's structure and ground state.", "In its magnetic order, a distortion strains the crystal by up to 1.4% and shifts atoms by up to 0.05 Å, which is averaged out in the structure that is given."]}, "run_times": {"this_property": ["Drawing of randomly displaced supercells: 2 s on 4 vCPUs (AMD EPYC).", "r²SCAN single point, 104 runs (spin-polarised): from 41 s (42 atoms, 18 k-points) to 4.7 min (70 atoms, 18 k-points) on 16 vCPUs, summing to 3.5 h.", "phono3py and FourPhonon, phonon Boltzmann transport with three-phonon scattering and randomly sampled four-phonon processes, after a fit of force constants to given forces (7 atoms, 1,530 three-phonon q-points): 5.7 min on 16 vCPUs (Intel Xeon).", "Together these used 58 vCPU-hours."]}}